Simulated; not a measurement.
{"formula": "Mg3HgSe4", "space_group": "P-43m", "property": "point defect", "of": {"defect": "interstitial Mg"}, "method": {"name": "HSE06 supercell at one k-point, with the atoms held where r²SCAN+rVV10 left them after a search in PBEsol, and corrected for its size", "program": "VASP 6.6.1, with our DFT code for the band gap and the permittivities, and pydefect 0.10.1 for the correction"}, "notes": ["Charges from +2 to 0 were calculated, in a supercell of 48 atoms whose images lie 10.4 Å apart. There, at one mean-value k-point, away from Γ, VASP relaxed seven defect structures with PBEsol, and then, with r²SCAN+rVV10, the best at each charge that the defect held. A relaxation stops, often at its first step in the second functional, once it is predicted to gain under 4 meV more in the first or 8 meV in the second, and that gain is counted. One that runs out of steps may have up to 50 meV left. The size correction (after Kumagai and Oba) uses a static permittivity of 9.2.", "Only its likeliest places were calculated, so a lower one may have been missed. Only the nearest neighbours are listed, so longer bonds may be left out.", "A shallow level's depth isn't the hybrid's own, since the model takes its mass and permittivity from the study in r²SCAN.", "The remaining notes are on the crystal's structure and ground state.", "The gap in r²SCAN+rVV10 is typically 20 to 30% too narrow, by our tests.", "With spin–orbit coupling a gap in r²SCAN+rVV10 is usually too narrow, so it needn't be nearer the real one than the gap without."], "caution": "Some of these results are doubtful; see the notes after them.", "values": {"host_band_gap_eV": 2.33, "stable_charges": [2, 1, 0], "further_charges_may_be_stable": true, "transition_levels": [{"charges": "+2/+1", "above_valence_band_eV": 2.22, "below_conduction_band_eV": 0.11, "kind": "shallow donor"}, {"charges": "+1/0", "above_valence_band_eV": 2.3, "below_conduction_band_eV": 0.03, "kind": "shallow donor"}]}, "structure": {"cell": {"a": 5.979}, "sites": [["Mg", "3c", 0, 0.5, 0.5], ["Hg", "1a", 0, 0, 0], ["Se", "4e", 0.2575, 0.2575, 0.2575]], "relaxed_in": "r²SCAN+rVV10", "starting_structure": "a calculated one, made by putting other elements into a structure from the Materials Project or the Crystallography Open Database and relaxing it with the learned potential PET-OMat"}, "ground_state": {"method": "r²SCAN+rVV10", "program": "our DFT code", "energy_above_hull_meV_per_atom": 31, "magnetic_order": "none"}, "notes_on_the_results": {"notes": ["VASP then ran HSE06 on four of the defect's structures and on the perfect cell, with the atoms held. Those are the states that were stable in r²SCAN or might become so, and the hybrid hasn't tested any other charge. The valence-band top is the perfect cell's highest level, moved by r²SCAN's step from its k-point to the true top, and the gap of 2.3 eV is HSE06's by our DFT code. These values leave out spin–orbit coupling, which narrows the ground state's gap by 0.12 eV.", "As the Fermi level rises through the gap, the defect's charge goes from +2 to +1, then 0. (+2/+1) is shallow: no deeper state of its electron was found, and a hydrogen-like model with a calculated band mass of 0.18 free-electron masses binds it by roughly 0.11 eV. (+1/0) is shallow: no deeper state of its electron was found, and a hydrogen-like model with a calculated band mass of 0.18 free-electron masses binds it by roughly 0.029 eV. No negative state was found to be stable in the gap.", "Counting from the valence-band top, the study from r²SCAN+rVV10's energies, in the same gap, has (+2/0) at 2.15 eV.", "At a charge of +2, it has 4 Se at 2.52 Å.", "No run was made at a negative charge, since the search stops where PBEsol shows no level of the defect's own for more electrons, so such a state isn't ruled out.", "Another form of this crystal is 1 meV per atom lower, so this one may be unstable to a distortion that this supercell can't hold."], "on_the_method": {"known_error": "This sort of defect wasn't checked systematically, but donors' levels deeper than 0.1 eV were 0.3 eV from measured ones on average, and anion vacancies' 0.5 eV."}}, "run_times": {"this_property": ["Our DFT code, r²SCAN single point, 2 runs (8 atoms): 7 s (54 k-points) and 8 s (256 k-points) on 4 vCPUs.", "Our DFT code, r²SCAN single point with band energies, 2 runs (8 atoms, 54 k-points): 6 s (bands at 2 k-points) and 9 s (bands at 19 k-points) on 4 vCPUs.", "Our DFT code, HSE06 single point (8 atoms, 54 k-points): 16 s on 16 vCPUs (AMD EPYC).", "Our DFT code, r²SCAN single point with band energies (8 atoms, 5×5×5 k-mesh, bands at 4 k-points): 8 s on 4 vCPUs (Intel Xeon 6975P-C).", "Our DFT code, r²SCAN DFPT Γ-point phonons, permittivity and Born charges with their ground state (8 atoms, 5×5×5 k-mesh, further k-points of its own for the field's response): 93 s on 4 vCPUs (Intel Xeon 6975P-C).", "pydefect, finite-size charge corrections, 16 runs: 2 to 4 s each on 4 vCPUs (AMD EPYC), summing to 45 s.", "Its runs, timed or not, include those on the perfect crystal, and the semilocal search for the defect's structures."]}}